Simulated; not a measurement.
{"film": "amorphous In–Ga–Zn oxide (In:Ga:Zn = 2:2:1)", "defect": "one added H", "method": "Plane-wave PAW DFT in VASP 6.6.1, with the potentials In_d, Ga_d_GW, Zn, O and H, at 450 eV, in a periodic amorphous cell of about 72 metal atoms, made self-consistent at the one k-point (¼, ¼, ¼). Each run begins with a rough one in PBEsol, which in a charged cell gives a BRMIX warning, as it starts from neutral atoms. Every run is a single point at a structure that r²SCAN relaxed in our DFT code, in a cell that a learned potential had quenched. A defect's structure is a minimum from a search about one site. It needn't be the lowest there, nor its charge the stable one. The cell has one defect for about 100 O, and a uniform background cancels any charge. Its O are matched to the perfect film's by the least movement, which also names any vacant site, and a distance from the defect is from the nearest of that site and its H. r²SCAN and LAK are meta-GGAs, and HSE06 is a screened hybrid. A shift is a core electron's binding energy, as XPS sees it, less its element's mean in the perfect cell. An initial-state shift has no hole, and is that of the depth of r²SCAN's 1s level, for the metals too. A shift with the hole comes from the cost in total energy of taking an electron from one atom's O 1s, In 3d, Ga 2p or Zn 2p shell and out of the cell, while the valence electrons relax, without spin, and the atoms and the other core electrons are held. That cost less the 1s level's depth is set against its mean over eight O, or two atoms of that metal, drawn at random from the perfect cell, and the difference is added to the initial-state shift. A defect's cell is aligned with the perfect one on the levels of the half of the atoms that lie furthest from the defect. The atoms described are any hydroxyl's O, the nearest metal to any H on metal and, where electrons are trapped, the nearby metal or pair of metals whose spheres gain most s electrons in r²SCAN. Beside an H, those must also match the metals that hold the electrons in our DFT code. If that leaves no O or no metal, the most changed one is added, which is that within 4 Å whose 1s level the defect moves most, up or down. In, Ga and Zn count as bonded to O within 2.65, 2.35 and 2.5 Å, and to H within 2.45, 2.2 and 2.25, and H to O within 1.3.", "film's_making": "The film is modelled by 8 cubic, periodic and stoichiometric cells of 168 atoms, with no surface and no hydrogen of their own. A learned potential cooled each from a melt, at 10 K/ps from 1,900 to 700 K, at no pressure. r²SCAN relaxed the cells to zero pressure, though a cube keeps a shear stress of about 1 GPa, and aged them: it put a vacancy (neutral, and +2) or a proton at each O, or a hydride beside each metal atom, relaxed, undid that and relaxed again, and kept any form that was over 0.04 eV lower with no O–O or metal–metal bond. A wider search can still find lower ones. A sputtered or ALD film isn't made so, and its structure may differ.", "known_errors": "An initial-state shift can have the wrong sign beside a defect: in our first 450 or so defects, r²SCAN's hole added 0.4 to 1.0 eV at a hydroxyl, and took 0.3 to 1.0 eV from a metal with trapped electrons, 0.2 ± 0.1 from a hydride's metal and 0.1 ± 0.2 from an O beside a vacancy. Beside a charged defect that was alone, with no free carriers, the shifts would be roughly 0.2 eV higher for each positive charge and lower for each negative one, which can be 100% of them, and that isn't added. The few drawn atoms leave the zero of the shifts with a hole unsure by about 0.04 eV, or 8% of a shift of 0.5 eV. In five defects' cells, a cutoff of 600 eV or four k-points moved r²SCAN's shifts by at most 0.01 eV, or 2% of their mean size. Between gases, such shifts were within about 5% of those of PySCF with all electrons, though each metal had only two or three gases. No larger cell was tried, and no second code has repeated a film.", "lab_check": "Against hydroxyls' measured O 1s shifts in eight crystalline hydroxides and oxyhydroxides, r²SCAN's were 14% (0.16 eV) off on average, mostly too small, which passes our bar of 25%. LAK's and HSE06's were 12% off. In amorphous InGaZnO₄, ZnGa₂O₄ and ZnAl₂O₄, seven separations of O 1s from a metal's line, less the same in that metal's own oxide, were 92% (0.23 eV) off in r²SCAN, which misses that bar, though the sources themselves scatter by 0.1 to 0.3 eV. The shifts of metal–metal bonds in GaSe and InSe had the right sign and were 33% too small, but are too few for a test. No shift at a vacancy or a hydride was checked.", "series": "XPS shifts: added H atoms in amorphous In–Ga–Zn oxide (In:Ga:Zn = 2:2:1)", "cell": {"name": "cell 3, site 80", "atoms_with_no_defect": "In28 Ga28 Zn14 O98", "side_Å": 12.84, "film's_density_g/cm³": 5.88}, "charge": "+1", "hydrogen_is": "a hydroxyl", "atoms_within_4_Å_of_the_defect_or_described_below,_by_their_numbers_in_this_cell,_xyz_in_Å": "H 168: 0.00 0.00 0.00; O 121: -0.60 0.09 0.79; O 80: 0.97 0.19 -1.40; Ga 43: -2.33 0.58 0.19; In 4: 0.66 1.26 2.10; O 105: 0.37 2.63 0.12; Ga 52: -0.28 -0.42 -2.65; Ga 28: 1.57 1.98 -1.28; O 157: -1.50 -1.55 -1.86; O 97: 1.75 -0.52 2.22; O 152: -2.11 1.35 -1.44; O 110: 0.91 -2.90 -0.62; In 18: -1.24 -2.95 -0.35; In 0: 2.31 -1.65 -1.67; O 138: -3.04 -0.99 0.80; O 147: 2.98 1.66 0.09; Zn 61: -0.98 2.92 -1.47; O 136: -0.53 0.01 3.62; In 5: -2.06 -1.40 2.74; O 148: -1.27 -3.07 1.72; O 158: -2.97 1.96 1.28; O 119: 3.67 -1.05 -0.17; Ga 33: 3.44 -0.70 1.60; O 78: 0.93 -1.63 -3.41", "atoms": [{"line": "O 1s of atom 121", "is": "a hydroxyl's O", "neighbours_(and_how_many_O_each_metal_has)": "Ga at 1.89 Å (4 O), In at 2.17 Å (6 O); H at 0.994 Å", "from_the_defect_Å": 0.99, "in_the_perfect_film": "Ga at 1.88 Å (4 O), In at 2.08 Å (4 O), In at 2.15 Å (6 O), In at 2.40 Å (6 O)", "moved_from_there_Å": 0.41, "initial-state_shift_in_r²SCAN_eV": 0.26, "of_which_the_change_from_the_perfect_film_eV": 0.24, "shift_with_the_hole_eV": {"r²SCAN": 1.01, "LAK": 1.13, "HSE06": 1.01}}, {"line": "In 3d of atom 0", "is": "the most changed metal within 4 Å", "neighbours": "O at 2.12, 2.14, 2.22, 2.23, 2.24 and 2.29 Å; nearest metal Ga at 3.03 Å", "from_the_defect_Å": 3.29, "in_the_perfect_film": "O at 2.09, 2.11, 2.18, 2.18, 2.25 and 2.33 Å; nearest metal Ga at 3.12 Å", "moved_from_there_Å": 0.2, "initial-state_shift_in_r²SCAN_eV": -0.23, "of_which_the_change_from_the_perfect_film_eV": 0.17, "shift_with_the_hole_eV": {"r²SCAN": -0.18, "LAK": -0.2, "HSE06": -0.19}}], "other_atoms_within_4_Å": {"columns": "the atom (and its neighbours), its distance from the defect in Å, its initial-state shift in r²SCAN, and the change in that from the perfect film, in eV", "rows": ["O 80 (InGa2) 1.72 -0.06 -0.04", "Ga 43 (4 O) 2.40 -0.09 0.14", "In 4 (6 O) 2.54 0.24 0.01", "O 105 (InGa2Zn) 2.66 0.15 -0.13", "Ga 52 (4 O) 2.69 -0.23 -0.03", "Ga 28 (5 O) 2.84 -0.07 -0.08", "O 157 (InGaZn) 2.84 -0.09 0.03", "O 97 (In2Ga) 2.88 -0.26 -0.32", "O 152 (InGaZn) 2.89 -0.14 0.01", "O 110 (In2Zn) 3.10 -0.28 0.07", "In 18 (5 O, was 4 O) 3.22 0.18 0.15", "O 138 (InGaZn) 3.30 -0.12 0.33", "O 147 (InGa2) 3.41 -0.33 0.04", "Zn 61 (4 O) 3.41 0.01 -0.02", "O 136 (In4) 3.66 -0.07 0.18", "In 5 (5 O, was 6 O) 3.70 0.34 0.09", "O 148 (In2Ga) 3.74 0.34 0.06", "O 158 (InGa2) 3.79 0.26 0.13", "O 119 (In2Ga) 3.82 -0.47 0.15", "Ga 33 (4 O) 3.86 -0.27 -0.07", "O 78 (InGa2) 3.89 0.08 -0.08"]}, "initial-state_shifts_in_r²SCAN_of_the_cell's_97_O_other_than_a_hydroxyl's": {"mean_change_from_the_perfect_film_of_the_13_within_4_Å_eV": 0.03, "greatest_eV": {"here": 1.06, "at_the_same_sites_in_the_perfect_film": 0.97}, "number_over_+0.8_eV": {"here": 2, "at_the_same_sites_in_the_perfect_film": 1}}, "rough_addition_to_the_shifts_beside_the_defect_if_it_were_alone,_with_no_background_or_free_carriers,_as_a_point_charge_in_the_film's_calculated_static_permittivity_eV": 0.21, "mean_seconds_for_one_hole_on_16_vCPUs,_with_the_last_two_starting_from_r²SCAN's_orbitals": {"the start in PBEsol": 282, "r²SCAN": 494, "LAK": 558, "HSE06": 3047}, "run_times": ["r²SCAN ground state, with core levels and field gradients, in VASP, 2 runs (168 to 169 atoms): 620 to 775 s each on 16 vCPUs (AMD EPYC).", "single points with a core hole in r²SCAN, then LAK, then HSE06, in VASP, 2 runs (169 atoms): 3,824 to 4,942 s each on 16 vCPUs (AMD EPYC, Intel Xeon).", "LAK ground state, with core levels and field gradients, in VASP (169 atoms): 1,104 s on 16 vCPUs (AMD EPYC).", "HSE06 ground state, with core levels and field gradients, in VASP (169 atoms): 3,827 s on 16 vCPUs (AMD EPYC)."]}